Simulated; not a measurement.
{"series": "Guests put into the same voids of amorphous Ni₅₀Ta₅₀, in which only the guest changes", "guest": "Ti", "host": "amorphous Ni₅₀Ta₅₀", "what": "One extra Ti atom, put in turn into each cell's roomiest void and the roomiest that lies 4.5 Å or more from that, and the lowest way that was found out of the place in which it comes to rest. That can be the site of a host atom, which it has pushed away. These are single hops, often uphill or with neighbours moving too, and not a path across the film.", "method": "Plane-wave PAW DFT in our DFT code, in neutral cells at the host's own lattice, with a Gaussian smearing of 0.1 eV and no vibrational terms. r²SCAN relaxed the atoms to about 0.025 eV/Å, and ran climbing-image elastic bands to 0.06, at the one k-point (¼, ¼, ¼) and without the program's default test that a top has only one unstable direction. Its energies are single points with a search for lower electronic states, on a shifted 2×2×2 mesh, with a smooth cutoff centred on 510 eV, and are extrapolated to no smearing. PBEsol and RPBE have the same structures, scaled to the host's volume in that functional, with no relaxation or search of their own, so a very low barrier can come out negative. They start from r²SCAN's state, or for a foreign guest from V to Ni afresh, with a moment on it.", "search": "The learned potential PET-MAD-S 1.6 let the guest fall, up to six times, to any lower state that it found within 2 Å or behind a barrier under 0.3 eV. It then pulled it in up to 16 directions until it rested in a well 2 Å or more away, and relaxed up to six of those paths. r²SCAN ran up to four of the lowest. From r²SCAN's start, another learned potential then made bands to up to 32 points around the guest, and r²SCAN ran up to three of the lowest. Where r²SCAN met a lower start, both searches proposed again from there, for up to six rounds in all. r²SCAN's lowest band from the last start that moves the guest 1.8 Å or more is given, with any that ends in a well preferred.", "definitions": "The solution energy is the cell's with the guest, less the host's and that of an atom of the guest's element. Where the host relaxed to a lower state once the guest was taken out, that state is the reference (host_settled_by_eV). The barrier is the path's top over its start, and the top over the element is the sum of those two. Any settling of the glass along the path counts in its top and end. An element's reference is its crystal, relaxed in each functional: hexagonal close-packed Ti. A rate is (kT/h) exp(−barrier/kT), with that prefactor assumed, for a guest that is already at the start. It ignores the hop back, and so is no rate of diffusion. Neighbours lie within 0.45 Å of the sum of the two covalent radii. Charges and volumes are Bader's, and are null where the program warned of unstable basins at or beside the guest, and for Be, whose charges proved erratic. Moments are Hirshfeld's, and in a host that is otherwise no magnet a small one on the cell alone may be an artefact. atoms_near lists those within 3.6 Å of the guest, by their x, y and z from it in Å. band is at the one k-point, and gives each image's distance of the guest from its start in Å, and its energy in eV. Of the other bands, an unfinished one was usually stopped as too high, so its top is no saddle, and one to no well ends under 0.05 eV below its top. band's_warnings are the program's own codes. estimated_change_at_a_relaxed_volume_eV comes from the pressures and the bulk modulus, and isn't included in any value.", "lab_check": "This missed its check. In 16 scored cases in glasses of metals alone, the main method's mean barrier was on average 48% from the measured activation energy of diffusion (Hahn et al., 1987; Dörner and Mehrer, 1991; Sharma et al., 1994; Faupel et al., 2003; Rigoni et al., 2024), and too low in all, where our mark was 20%. So these single hops' barriers and rates shouldn't be taken for those of long-range diffusion. Changes between guests in one glass were off by a mean of 0.18 eV, or 65% of their measured size, and 8 of the 8 over 0.3 eV had the right sign. Ag's mean barrier in CuZr was 32% over a doubtful measurement that we had set aside beforehand. No solution energy was checked.", "known_errors": "Sites differ, so in nitrides and carbides a case's mean solution energy has a standard error of about 0.24 eV (34% of its typical size), and its mean barrier one of 0.23 eV (18%). In other hosts those are 0.16 eV (26%) and 0.18 eV (16%). A missed path leaves a barrier too high, and a missed site leaves a solution energy too high and usually its barrier too low. A settling of the glass that no run exposed counts as binding, and leaves a solution energy too low. The later rounds of the search lowered the first round's top by over 0.1 eV in 161 of 791 voids. In 5% of hops the motion across the top is chiefly the host's, so the barrier of the guest's own step may differ. In 15 cases, a search twice as hard from another seed moved 90 solution energies by a mean of 0.24 eV (31% of their mean size): 22 down and 14 up by over 0.1 eV, and at worst by 2.0. It moved 88 barriers by a mean of 0.29 eV (22% of their mean size): 22 down and 24 up by over 0.1 eV, and at worst by 2.5. It moved those 15 cases' mean barriers by a mean of 0.16 eV (12% of their mean size). Going from the one k-point to the mesh moved 1309 barriers of voids and vacancies by a mean of 0.05 eV (5% of their mean size), and a 3×3×3 mesh then moved 16 voids' barriers by a mean of 0.02 eV (1% of their mean size). VASP's r²SCAN, on the same structures, differed from 23 barriers by a mean of 0.005 eV (0.5% of their mean size). The test of a top's order left 13 voids' barriers unchanged, 12 of them in metallic glasses. Three more, in trial cells of nitrides, gave no comparison, as the repeat found a lower start. No larger cell was tried.", "the_host": {"cells": "3 periodic cells with no surface, chosen from four or five for a low energy and no strong Bragg peak, though so small a cell can be partly ordered or demixed. Learned potentials quenched them from the melt (NEP89, under 1 GPa, at about 2 and 8 K/ps). The learned PET-MAD-S 1.6 annealed each briefly and kept whichever of 450 or more local disturbances, swaps of unlike atoms among them, lowered it, and r²SCAN relaxed it to about zero stress. Such a glass can still settle further, and a deposited film can be more porous, less pure or crystalline.", "atoms_in_a_cell": {"Ni": 50, "Ta": 50}, "in_r²SCAN_without_spin": {"density_g_cm3": 13.91, "one_cell's_rough_bulk_modulus_GPa": 230, "states_at_the_Fermi_level_per_eV_and_atom": 0.83, "mean_Bader_charges_e": {"Ni": -0.81, "Ta": 0.81}}}, "over_the_voids": {"solution_energy_eV": {"count": 6, "mean": {"PBEsol": 0.18}, "r²SCAN's_range": [-0.28], "r²SCAN's_standard_error": 0.21, "methods'_agreement_beyond_0.05_eV": {"on_each_member's_sign": {"agree": 5, "disagree": 0, "too_close_to_tell": 1}, "on_each_pair's_order": {"agree": 13, "disagree": 0, "too_close_to_tell": 2}}}, "barrier_eV": {"count": 6, "mean": {"r²SCAN": 1.61, "PBEsol": 1.53, "RPBE": 1.41}, "r²SCAN's_range": [2.8], "r²SCAN's_standard_error": 0.24, "methods'_agreement_beyond_0.05_eV": {"on_each_member's_sign": {"agree": 6, "disagree": 0}, "on_each_pair's_order": {"agree": 11, "disagree": 0, "too_close_to_tell": 4}}}, "top_over_the_element_eV": {"count": 6, "mean": {"r²SCAN": 1.83, "PBEsol": 1.71, "RPBE": 1.63}, "r²SCAN's_range": [1.08, 2.51], "r²SCAN's_standard_error": 0.22, "methods'_agreement_beyond_0.05_eV": {"on_each_member's_sign": {"agree": 6, "disagree": 0}, "on_each_pair's_order": {"agree": 12, "disagree": 2, "too_close_to_tell": 1}}}}, "voids": [{"cell": 1, "took_the_site_of_a_host_atom": "Ni", "solution_energy_eV": {"r²SCAN": -0.25, "PBEsol": -0.27, "RPBE": -0.18}, "barrier_eV": {"r²SCAN": 1.33, "PBEsol": 1.27, "RPBE": 1.18}, "top_over_the_element_eV": {"r²SCAN": 1.08, "PBEsol": 1.0, "RPBE": 0.99}, "end_over_start_eV": {"r²SCAN": 0.22, "RPBE": 0.18}, "log10_of_the_hop's_rate_per_s": {"100 °C": {"r²SCAN": -5.1, "PBEsol": -4.2, "RPBE": -3.0, "spread": 2.1}, "400 °C": {"r²SCAN": 3.2, "PBEsol": 3.6, "RPBE": 4.3, "spread": 1.1}}, "in_r²SCAN": {"start's_distance_from_the_void_Å": 1.7, "at_the_start": {"neighbours": {"Ni": {"count": 3, "shortest_Å": 2.6, "mean_Å": 2.69}, "Ta": {"count": 10, "shortest_Å": 2.6, "mean_Å": 2.95}}, "charge_e": 1.04, "volume_Å³": 10.7, "moment_μB": 0.0, "atoms_near": "Ta 0.78 2.12 1.28; Ni -1.59 -1.69 -1.18; Ni 2.24 -1.07 -1.00; Ta 1.49 -1.13 1.92; Ta 0.33 -0.58 -2.69; Ni -1.34 2.44 0.00; Ta -1.51 -1.85 1.60; Ta -2.48 0.69 -1.31; Ta 0.40 2.19 -1.91; Ta 0.53 -2.85 -0.65; Ta -2.42 0.76 1.71; Ta 3.06 0.99 0.27; Ta -0.13 0.36 3.43"}, "host_atoms_displaced_over_1_Å_at_the_start": {"Ni": 1}, "rise_in_the_cell's_pressure_on_insertion_GPa": 2.39, "estimated_change_at_a_relaxed_volume_eV": {"solution_energy": -0.11, "barrier": -0.03}, "at_the_top": {"neighbours": {"Ni": {"count": 3, "shortest_Å": 2.31, "mean_Å": 2.34}, "Ta": {"count": 9, "shortest_Å": 2.73, "mean_Å": 2.97}}, "charge_e": 1.15, "volume_Å³": 9.9, "moment_μB": 0.0}, "moving_most_across_the_top": "Ni, 5.1 Å from the guest", "at_the_end": {"neighbours": {"Ni": {"count": 8, "shortest_Å": 2.34, "mean_Å": 2.69}, "Ta": {"count": 7, "shortest_Å": 2.59, "mean_Å": 3.08}}, "charge_e": 1.21, "volume_Å³": 9.9, "moment_μB": 0.0}, "jump_Å": 2.53, "neighbours_left_behind": 5, "other_atoms_that_moved_over_1_Å": ["Ni 2.7", "Ni 2.5", "Ni 2.4", "Ta 2.3"], "band": [[0.0, 0.0], [0.1, 0.44], [0.4, 0.99], [0.6, 1.33], [0.8, 1.31], [0.7, 1.32], [1.0, 1.31], [1.4, 1.17], [1.9, 0.84], [2.3, 0.39], [2.5, 0.22]], "other_bands'_tops_eV": ["3.75", "4.00 (unfinished)", "4.79 (unfinished)"], "moved_with_spin": false, "rise_in_the_cell's_pressure_from_start_to_top_GPa": 0.31}}, {"cell": 1, "took_the_site_of_a_host_atom": "Ni", "barrier_eV": {"PBEsol": 1.12, "RPBE": 1.07}, "end_over_start_eV": {"PBEsol": 0.38, "RPBE": 0.38}, "log10_of_the_hop's_rate_per_s": {"100 °C": {"r²SCAN": -2.5, "PBEsol": -2.3, "RPBE": -1.6, "spread": 0.9}, "400 °C": {"r²SCAN": 4.6, "PBEsol": 4.7, "RPBE": 5.1, "spread": 0.5}}, "in_r²SCAN": {"start's_distance_from_the_void_Å": 1.4, "at_the_start": {"neighbours": {"Ni": {"count": 5, "shortest_Å": 2.39, "mean_Å": 2.56}, "Ta": {"count": 10, "shortest_Å": 2.58, "mean_Å": 3.17}}, "charge_e": 1.13, "volume_Å³": 10.1, "moment_μB": 0.0}, "host_atoms_displaced_over_1_Å_at_the_start": {"Ni": 1}, "rise_in_the_cell's_pressure_on_insertion_GPa": 2.48, "estimated_change_at_a_relaxed_volume_eV": {"solution_energy": -0.12, "barrier": -0.01}, "at_the_top": {"neighbours": {"Ni": {"count": 6, "shortest_Å": 2.41, "mean_Å": 2.78}, "Ta": {"count": 7, "shortest_Å": 2.38, "mean_Å": 2.95}}, "charge_e": 0.81, "volume_Å³": 10.8, "moment_μB": 0.0}, "moving_most_across_the_top": "Ni, 2.4 Å from the guest", "at_the_end": {"neighbours": {"Ni": {"count": 5, "shortest_Å": 2.5, "mean_Å": 2.78}, "Ta": {"count": 8, "shortest_Å": 2.48, "mean_Å": 2.95}}, "charge_e": 0.9, "volume_Å³": 10.9, "moment_μB": 0.0}, "jump_Å": 2.23, "neighbours_left_behind": 7, "other_atoms_that_moved_over_1_Å": ["Ni 1.9", "Ta 1.3"], "band": [[0.0, 0.0], [0.2, 0.14], [0.6, 0.67], [1.2, 1.09], [1.6, 0.89], [1.9, 0.61], [2.1, 0.63], [2.2, 0.4]], "other_bands'_tops_eV": ["1.33 (unfinished)", "1.92 (unfinished)", "2.14 (unfinished)", "2.16 (unfinished)"], "moved_with_spin": false, "rise_in_the_cell's_pressure_from_start_to_top_GPa": 0.1}}, {"cell": 2, "took_the_site_of_a_host_atom": "Ta", "solution_energy_eV": {"r²SCAN": 0.16, "PBEsol": 0.11, "RPBE": 0.19}, "barrier_eV": {"r²SCAN": 1.45, "PBEsol": 1.39, "RPBE": 1.31}, "top_over_the_element_eV": {"r²SCAN": 1.61, "PBEsol": 1.5, "RPBE": 1.5}, "end_over_start_eV": {"r²SCAN": 0.64, "PBEsol": 0.61, "RPBE": 0.53}, "log10_of_the_hop's_rate_per_s": {"100 °C": {"r²SCAN": -6.7, "PBEsol": -5.9, "RPBE": -4.8, "spread": 1.9}, "400 °C": {"r²SCAN": 2.3, "PBEsol": 2.7, "RPBE": 3.3, "spread": 1.0}}, "in_r²SCAN": {"start's_distance_from_the_void_Å": 1.7, "at_the_start": {"neighbours": {"Ni": {"count": 5, "shortest_Å": 2.58, "mean_Å": 2.84}, "Ta": {"count": 8, "shortest_Å": 2.61, "mean_Å": 2.92}}, "charge_e": 1.06, "volume_Å³": 11.1, "moment_μB": 0.0}, "host_atoms_displaced_over_1_Å_at_the_start": {"Ni": 2, "Ta": 2}, "rise_in_the_cell's_pressure_on_insertion_GPa": 2.56, "estimated_change_at_a_relaxed_volume_eV": {"solution_energy": -0.13, "barrier": -0.03}, "at_the_top": {"neighbours": {"Ni": {"count": 4, "shortest_Å": 2.51, "mean_Å": 2.67}, "Ta": {"count": 7, "shortest_Å": 2.43, "mean_Å": 2.7}}, "charge_e": 0.71, "volume_Å³": 10.8, "moment_μB": 0.0}, "moving_most_across_the_top": "Ta, 2.6 Å from the guest", "at_the_end": {"neighbours": {"Ni": {"count": 4, "shortest_Å": 2.32, "mean_Å": 2.46}, "Ta": {"count": 7, "shortest_Å": 2.46, "mean_Å": 2.83}}, "charge_e": 0.93, "volume_Å³": 10.0, "moment_μB": 0.0}, "jump_Å": 2.2, "neighbours_left_behind": 6, "other_atoms_that_moved_over_1_Å": ["Ta 2.0", "Ni 1.9", "Ta 1.3", "Ni 1.2"], "band": [[0.0, 0.0], [0.1, 0.22], [0.4, 0.47], [0.7, 0.7], [0.8, 0.91], [0.9, 1.02], [1.3, 1.33], [1.5, 1.47], [1.7, 1.13], [1.9, 0.94], [2.2, 0.74]], "other_bands'_tops_eV": ["2.24 (unfinished)", "2.98 (unfinished)"], "moved_with_spin": false, "rise_in_the_cell's_pressure_from_start_to_top_GPa": 0.27}}, {"cell": 2, "took_the_site_of_a_host_atom": "Ni", "barrier_eV": {"PBEsol": 1.33, "RPBE": 1.15}, "end_over_start_eV": {"PBEsol": 1.0, "RPBE": 0.83}, "log10_of_the_hop's_rate_per_s": {"100 °C": {"r²SCAN": -6.8, "PBEsol": -5.1, "RPBE": -2.7, "spread": 4.1}, "400 °C": {"r²SCAN": 2.2, "PBEsol": 3.2, "RPBE": 4.5, "spread": 2.3}}, "in_r²SCAN": {"start's_distance_from_the_void_Å": 3.1, "at_the_start": {"neighbours": {"Ni": {"count": 5, "shortest_Å": 2.21, "mean_Å": 2.36}, "Ta": {"count": 8, "shortest_Å": 2.64, "mean_Å": 3.16}}, "charge_e": 1.08, "volume_Å³": 9.8, "moment_μB": 0.0, "atoms_near": "Ni 0.91 1.06 1.72; Ni -0.53 0.10 -2.30; Ni 1.35 -1.53 1.20; Ni -2.20 -0.85 -0.50; Ni 0.91 1.96 -1.22; Ta -1.94 0.64 1.67; Ta 2.32 -0.68 -1.28; Ta -0.21 -2.64 -1.07; Ta -1.91 2.04 -0.75; Ta -1.49 -2.22 1.98; Ta -0.57 3.20 1.33; Ta 0.32 -0.64 3.53"}, "host_atoms_displaced_over_1_Å_at_the_start": {"Ni": 3, "Ta": 1}, "rise_in_the_cell's_pressure_on_insertion_GPa": 2.64, "estimated_change_at_a_relaxed_volume_eV": {"solution_energy": -0.13, "barrier": -0.04}, "at_the_top": {"neighbours": {"Ni": {"count": 4, "shortest_Å": 2.46, "mean_Å": 2.59}, "Ta": {"count": 9, "shortest_Å": 2.72, "mean_Å": 3.06}}, "charge_e": 1.1, "volume_Å³": 10.7, "moment_μB": 0.0}, "moving_most_across_the_top": "Ni, 2.9 Å from the guest", "at_the_end": {"neighbours": {"Ni": {"count": 3, "shortest_Å": 2.46, "mean_Å": 2.48}, "Ta": {"count": 8, "shortest_Å": 2.74, "mean_Å": 2.92}}, "charge_e": 1.11, "volume_Å³": 10.7, "moment_μB": 0.0}, "jump_Å": 2.17, "neighbours_left_behind": 8, "other_atoms_that_moved_over_1_Å": ["Ni 3.2", "Ta 1.0"], "band": [[0.0, 0.0], [0.2, 0.27], [0.6, 0.65], [0.9, 0.67], [1.2, 0.72], [1.4, 1.05], [1.6, 1.17], [1.9, 1.28], [2.0, 1.33], [2.1, 1.26], [2.2, 1.08]], "other_bands'_tops_eV": ["1.37", "1.79 (unfinished)", "1.81 (unfinished)", "1.85 (unfinished)", "1.95 (unfinished)"], "moved_with_spin": false, "rise_in_the_cell's_pressure_from_start_to_top_GPa": 0.35}}, {"cell": 3, "took_the_site_of_a_host_atom": "Ni", "solution_energy_eV": {"r²SCAN": -0.28, "PBEsol": -0.4, "RPBE": -0.39}, "barrier_eV": {"r²SCAN": 2.8, "PBEsol": 2.66, "RPBE": 2.37}, "top_over_the_element_eV": {"r²SCAN": 2.51, "PBEsol": 2.26, "RPBE": 1.99}, "end_over_start_eV": {"r²SCAN": 2.18, "PBEsol": 2.14, "RPBE": 1.95}, "log10_of_the_hop's_rate_per_s": {"100 °C": {"r²SCAN": -24.9, "PBEsol": -23.0, "RPBE": -19.2, "spread": 5.7}, "400 °C": {"r²SCAN": -7.8, "PBEsol": -6.7, "RPBE": -4.6, "spread": 3.2}}, "in_r²SCAN": {"start's_distance_from_the_void_Å": 3.4, "at_the_start": {"neighbours": {"Ni": {"count": 5, "shortest_Å": 2.34, "mean_Å": 2.53}, "Ta": {"count": 9, "shortest_Å": 2.76, "mean_Å": 3.18}}, "charge_e": 1.29, "volume_Å³": 10.4, "moment_μB": 0.0}, "host_atoms_displaced_over_1_Å_at_the_start": {"Ni": 5, "Ta": 2}, "rise_in_the_cell's_pressure_on_insertion_GPa": 2.72, "estimated_change_at_a_relaxed_volume_eV": {"solution_energy": -0.15, "barrier": -0.07}, "at_the_top": {"neighbours": {"Ni": {"count": 5, "shortest_Å": 2.44, "mean_Å": 2.57}, "Ta": {"count": 7, "shortest_Å": 2.56, "mean_Å": 2.92}}, "charge_e": 1.05, "volume_Å³": 10.4, "moment_μB": 0.0, "atoms_near": "Ni -2.13 0.74 0.92; Ni 2.37 -0.28 0.73; Ni -2.16 -1.35 -0.20; Ta 0.76 0.14 -2.44; Ta -0.26 -0.34 2.57; Ni -1.94 0.72 -1.67; Ni -0.54 -2.34 1.21; Ta -0.66 2.64 -0.80; Ta 1.71 -2.29 -0.44; Ta 2.49 1.79 -0.43; Ta -0.43 2.53 1.90; Ta -0.59 -2.76 -1.70; Ni 1.85 1.00 2.71; Ni 3.11 -0.56 -1.69"}, "moving_most_across_the_top": "Ta, 3.1 Å from the guest", "at_the_end": {"neighbours": {"Ni": {"count": 7, "shortest_Å": 2.28, "mean_Å": 2.67}, "Ta": {"count": 6, "shortest_Å": 2.57, "mean_Å": 2.99}}, "charge_e": 1.12, "volume_Å³": 10.5, "moment_μB": 0.0}, "jump_Å": 3.55, "neighbours_left_behind": 9, "other_atoms_that_moved_over_1_Å": ["Ta 2.6", "Ni 2.4", "Ni 2.3", "Ta 1.7", "Ni 1.6", "Ni 1.4", "Ta 1.4", "Ni 1.3", "Ni 1.1", "Ta 1.1", "Ta 1.0"], "band": [[0.0, 0.0], [0.4, 1.07], [0.5, 2.28], [1.5, 2.4], [2.2, 2.62], [2.9, 2.76], [3.5, 2.24]], "other_bands'_tops_eV": ["3.30", "3.33 (unfinished)"], "moved_with_spin": false, "rise_in_the_cell's_pressure_from_start_to_top_GPa": 0.58}}, {"cell": 3, "took_the_site_of_a_host_atom": "Ta", "solution_energy_eV": {"r²SCAN": 0.68, "PBEsol": 0.68, "RPBE": 0.62}, "barrier_eV": {"r²SCAN": 1.47, "PBEsol": 1.4, "RPBE": 1.35}, "top_over_the_element_eV": {"r²SCAN": 2.15, "PBEsol": 2.08, "RPBE": 1.97}, "end_over_start_eV": {"r²SCAN": 0.25, "PBEsol": 0.24, "RPBE": 0.26}, "log10_of_the_hop's_rate_per_s": {"100 °C": {"r²SCAN": -7.0, "PBEsol": -6.0, "RPBE": -5.3, "spread": 1.7}, "400 °C": {"r²SCAN": 2.1, "PBEsol": 2.7, "RPBE": 3.1, "spread": 1.0}}, "in_r²SCAN": {"start's_distance_from_the_void_Å": 3.9, "at_the_start": {"neighbours": {"Ni": {"count": 8, "shortest_Å": 2.33, "mean_Å": 2.57}, "Ta": {"count": 6, "shortest_Å": 2.63, "mean_Å": 3.11}}, "charge_e": 1.25, "volume_Å³": 9.6, "moment_μB": 0.0}, "host_atoms_displaced_over_1_Å_at_the_start": {"Ni": 1, "Ta": 1}, "rise_in_the_cell's_pressure_on_insertion_GPa": 2.68, "estimated_change_at_a_relaxed_volume_eV": {"solution_energy": -0.14, "barrier": -0.02}, "at_the_top": {"neighbours": {"Ni": {"count": 8, "shortest_Å": 2.22, "mean_Å": 2.64}, "Ta": {"count": 5, "shortest_Å": 2.66, "mean_Å": 2.93}}, "charge_e": 1.23, "volume_Å³": 9.5, "moment_μB": 0.0}, "moving_most_across_the_top": "Ni, 2.2 Å from the guest", "at_the_end": {"neighbours": {"Ni": {"count": 7, "shortest_Å": 2.33, "mean_Å": 2.52}, "Ta": {"count": 8, "shortest_Å": 2.75, "mean_Å": 3.21}}, "charge_e": 1.28, "volume_Å³": 9.4, "moment_μB": 0.0}, "jump_Å": 2.6, "neighbours_left_behind": 6, "other_atoms_that_moved_over_1_Å": ["Ta 2.3", "Ni 1.6", "Ni 1.5"], "band": [[0.0, 0.0], [0.3, 0.43], [0.8, 1.27], [1.3, 1.45], [1.5, 0.89], [1.8, 0.47], [1.9, 0.7], [2.2, 0.67], [2.5, 0.77], [2.6, 0.3], [2.6, 0.21]], "other_bands'_tops_eV": ["1.45", "1.81", "2.10", "2.11", "2.15"], "moved_with_spin": false, "rise_in_the_cell's_pressure_from_start_to_top_GPa": 0.19}}], "run_times": ["a search for paths on the learned potential PET-MAD-S 1.6 (101 atoms): 4,478 s on 16 vCPUs (AMD EPYC).", "r²SCAN relaxations and elastic bands in our DFT code, for a guest in a void, 12 runs (101 atoms): 36 to 173 s each on one H100.", "searches for saddles and their ends with a learned potential, and not DFT, 6 runs (101 atoms): 22 to 70 s each on one shared H100.", "searches for lower electronic states, and single points in r²SCAN, PBEsol and RPBE, in our DFT code, 7 runs (100 to 101 atoms): 60 to 214 s each on one H100.", "r²SCAN relaxation of an element's crystal in our DFT code (2 atoms): 12 s on 8 vCPUs (AMD EPYC).", "PBEsol relaxation of an element's crystal in our DFT code (2 atoms): 8 s on 8 vCPUs (AMD EPYC).", "RPBE relaxation of an element's crystal in our DFT code (2 atoms): 8 s on 8 vCPUs (AMD EPYC).", "searches for lower electronic states, and single points in r²SCAN, PBEsol and RPBE, in our DFT code, 2 runs (100 atoms): 58 to 72 s each on one H200."]}